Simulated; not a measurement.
{"formula": "BaSrPb2Br8", "space_group": "Pmmm", "property": "Bader charges", "method": {"name": "r²SCAN+rVV10, with Bader's analysis of the density", "program": "our DFT code", "known_error": "In our tests on over 100 crystals, our DFT code's and VASP's mean charges of an element differed by 0.01 e in the median, and by about 0.3 e at most, in perchlorates, where our DFT code's match a calculation with all the electrons."}, "notes": ["A Bader charge is not an oxidation state: in a salt it's usually smaller, and in an alloy it also counts how the atoms share the space.", "Our own script averages the atoms' charges, and gives any maximum of the density on a bond between two like atoms of a non-metal or metalloid to those atoms.", "The values leave out spin–orbit coupling.", "The remaining notes are on the crystal's structure and ground state.", "Without spin–orbit coupling, the gap in r²SCAN+rVV10 of a halide of Tl or Pb is typically about 10% too narrow.", "With spin–orbit coupling a gap in r²SCAN+rVV10 is usually too narrow, so it needn't be nearer the real one than the gap without."], "caution": "The crystal's structure or ground state is in some doubt; see the notes after the results.", "structure": {"cell": {"a": 5.253, "b": 7.417, "c": 10.442}, "sites": [["Ba", "1a", 0, 0, 0], ["Sr", "1c", 0, 0, 0.5], ["Pb", "2t", 0.5, 0.5, 0.2548], ["Br", "2o", 0.5, 0.2612, 0], ["Br", "2p", 0.5, 0.2488, 0.5], ["Br", "4u", 0, 0.256, 0.2575]], "relaxed_in": "r²SCAN+rVV10", "starting_structure": "a calculated one from the Alexandria database"}, "values": {"mean_charges_e": {"Ba": 1.57, "Sr": 1.62, "Pb": 1.27, "Br": -0.72}, "mean_basin_volumes_Å3": {"Ba": 26.9, "Sr": 19.7, "Pb": 25.2, "Br": 37.1}}, "ground_state": {"method": "r²SCAN+rVV10", "program": "our DFT code", "energy_above_hull_meV_per_atom": 41, "magnetic_order": "none"}, "notes_on_the_results": {"notes": ["The basins leave out 3% of the cell, where the density is under 0.001 electrons per bohr³.", "The remaining notes are on the crystal's structure and ground state.", "The crystal's relaxation moved far from the starting structure.", "The crystal's relaxation began in space group P2/m with 12 atoms in the primitive cell, and ended within 0.03 Å of the higher symmetry of space group Pmmm."]}, "run_times": {"this_property": ["Our DFT code, r²SCAN+rVV10 single point with Bader charges (12 atoms, 96 k-points): 16 s on 16 vCPUs (Intel Xeon)."]}}